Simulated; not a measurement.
{"formula": "FeTe2O5Br", "space_group": "P2_1/c", "property": "relaxed structure and ground state", "method": {"name": "PBEsol", "program": "dft", "in_general": "The crystal is relaxed with density functional theory in a plane-wave PAW code, using PBEsol, a GGA functional, with spin. DFT starts from a learned potential's guess (PET-MAD or PET-OMat) where that lies near the starting structure, and from the starting structure too where the guess goes far. A few collinear magnetic orders are tried wherever a moment survives, and the relaxation keeps the starting symmetry unless such an order lowers it. All this is at 0 K, for perfectly ordered crystals, without zero-point energy, spin–orbit coupling, a Hubbard U or long-range dispersion forces."}, "caution": "Some of these results are doubtful; see the notes after them.", "structure": {"cell": {"a": 13.265, "b": 6.588, "c": 14.166, "beta": 107.82}, "sites": [["Fe", "4e", 0.0644, 0.2078, 0.1449], ["Fe", "4e", 0.1172, 0.0028, 0.4737], ["Te", "4e", 0.1122, 0.6884, 0.2151], ["Te", "4e", 0.1981, 0.52, 0.5222], ["Te", "4e", 0.2859, 0.2121, 0.3615], ["Te", "4e", 0.3598, 0.0367, 0.6428], ["Br", "4e", 0.3869, 0.6432, 0.7775], ["Br", "4e", 0.4328, 0.7152, 0.0414], ["O", "4e", 0.0136, 0.2419, 0.2541], ["O", "4e", 0.0368, 0.5106, 0.1046], ["O", "4e", 0.0884, 0.7047, 0.4471], ["O", "4e", 0.101, 0.5732, 0.6361], ["O", "4e", 0.1113, 0.2174, 0.0187], ["O", "4e", 0.1884, 0.0152, 0.3766], ["O", "4e", 0.2175, 0.2229, 0.7238], ["O", "4e", 0.2126, 0.0474, 0.8908], ["O", "4e", 0.2258, 0.5961, 0.0927], ["O", "4e", 0.3327, 0.2393, 0.5453]], "relaxed_in": "PBEsol", "starting_structure": "a measured one from the Crystallography Open Database", "before_relaxation": {"space_group": "P2_1/c", "cell": {"a": 13.396, "b": 6.597, "c": 14.29, "beta": 108.12}, "sites": [["Fe", "4e", 0.0621, 0.2052, 0.1437], ["Fe", "4e", 0.1178, 0.0015, 0.4757], ["Te", "4e", 0.1083, 0.6904, 0.2137], ["Te", "4e", 0.197, 0.5167, 0.5191], ["Te", "4e", 0.2802, 0.2119, 0.3582], ["Te", "4e", 0.3624, 0.0342, 0.6384], ["Br", "4e", 0.3824, 0.6451, 0.7782], ["Br", "4e", 0.4348, 0.7174, 0.0434], ["O", "4e", 0.0119, 0.2437, 0.2538], ["O", "4e", 0.037, 0.5127, 0.1031], ["O", "4e", 0.089, 0.7015, 0.4479], ["O", "4e", 0.0973, 0.5774, 0.6362], ["O", "4e", 0.111, 0.2134, 0.0186], ["O", "4e", 0.1872, 0.0172, 0.3778], ["O", "4e", 0.2097, 0.2294, 0.7245], ["O", "4e", 0.2108, 0.0527, 0.8921], ["O", "4e", 0.2281, 0.5882, 0.0908], ["O", "4e", 0.3348, 0.2381, 0.545]]}}, "values": {"volume_Å3_per_atom": 16.37, "density_g_per_cm3": 5.31, "formation_energy_eV_per_atom": -0.998, "band_gap_eV": 0.85, "least_direct_gap_eV": 0.85, "magnetic_order": "antiferromagnetic", "net_spin_moment_μB_per_formula_unit": 0.0, "largest_atomic_spin_moment_μB": 3.58}, "measured": ["Measured at 291 K: a = 13.396 Å, b = 6.597 Å, c = 14.290 Å and β = 108.12° (Becker et al., Journal of the American Chemical Society, 2006; COD 4101394). The relaxed volume is 1.8% smaller. In the measured cell, the relaxed fractional coordinates put every atom within 0.12 Å of its measured place."], "notes_on_the_results": {"notes": ["Relaxed FeTe₂O₅Br: space group P2_1/c, 72 atoms in the primitive cell, 16.37 Å³ per atom, 5.31 g/cm³", "Neighbours: Fe1 has 6 O at 1.88 to 2.08 Å [FeO₆ octahedron, uneven bonds, angles 77 to 109°]. Fe2 has 6 O (5 at 1.89 to 2.01 and 1 at 2.41 Å) [FeO₆ octahedron, uneven bonds, angles 73 to 106°]. Te1 has 3 O (1 at 1.88, 1 at 1.91 and 1 at 1.97 Å) [TeO₃ trigonal pyramid]. Te2 has 4 O (3 at 1.93 to 1.98 and 1 at 2.38 Å) [TeO₃ trigonal pyramid]. Te3 has 3 O (1 at 1.89, 1 at 1.93 and 1 at 1.97 Å) and 1 Br at 3.11 Å [TeO₃ trigonal pyramid]. Te4 has 2 O at 1.87 and 1.91 Å (96° apart) and 3 Br (1 at 2.57, 1 at 3.17 and 1 at 3.28 Å) [TeO₂Br trigonal pyramid]. Br1 has 3 Te (1 at 3.11, 1 at 3.17 and 1 at 3.28 Å). Br2 has 1 Te at 2.57 Å. O1, O6, O7 and O9 have 1 Fe at 1.88 to 2.05 Å and 1 Te at 1.88 to 1.93 Å (Fe–O–Te 121 to 137°). O2 has 1 Te at 1.97 Å and 3 Fe (1 at 2.01, 1 at 2.08 and 1 at 2.41 Å). O3 and O5 have 1 Te at 1.93 to 1.95 Å and 2 Fe at 1.96 to 2.07 Å. O4 has 2 Te at 1.91 and 2.38 Å and 1 Fe at 1.93 Å. O8 has 2 Te at 1.97 and 1.98 Å (125° apart). O10 has 1 Te at 1.87 Å. The shortest Fe–Fe distance is 3.15 Å.", "Formation energy: −0.998 eV per atom, from hcp Fe (space group P6_3/mmc, antiferromagnetic in PBEsol, unlike the real metal; PBEsol puts this form 37 meV per atom lower than bcc Fe), trigonal Te (space group P3_121), solid Br₂ (space group Cmce) and O₂ molecules.", "Magnetism: antiferromagnetic, with no net moment. Spins are opposed in all of the Fe1–Fe2 pairs at 3.15 Å and in all at 3.32 Å. The moments within atomic spheres, whose radii are about 0.4 of each atom's shortest bond and so grow with it, are Fe1 ±3.58, Fe2 ±3.58, O1 ±0.15, O2 ±0.04, O3 ±0.03, O4 ±0.11, O5 ±0.03, O6 ±0.16, O7 ±0.08, O9 ±0.10 μB.", "This is the lowest state found from 55 collinear starts. On the structure relaxed from parallel spins, rougher runs with fewer k-points give the states these energies in meV per Fe, by the share of pairs that are opposed: this order (all of Fe1–Fe2 at 3.13 Å, half at 4.70 Å and none of Fe2–Fe2 at 9.97 Å), −66; all of Fe1–Fe2 at 3.13 Å, all at 4.70 Å and all of Fe2–Fe2 at 9.97 Å, −64; all of Fe1–Fe2 at 3.13 Å, all at 4.70 Å and none of Fe2–Fe2 at 9.97 Å, −64; parallel, 0. With each relaxed and with the full k-points, this state lies 72 meV per Fe below parallel spins. The list leaves out further states, from −60 up.", "This order shifts atoms by up to 0.01 Å, which is averaged out in the structure above.", "Band gap (PBEsol): 0.85 eV, direct. That is in the zone of the magnetic cell, which is twice as large as the crystal's primitive cell and folds its bands."]}, "run_times": {"this_calculation": ["The learned potential PET-OMat, first guess at the structure, which DFT may not use (72 atoms): 17 s on 4 vCPUs (AMD EPYC).", "PBEsol single point, 59 runs: from 17 s (72 atoms, 12 k-points, spin-polarised, light settings) to 1.8 min (144 atoms, 6 k-points, spin-polarised, light settings) on 16 vCPUs, summing to 46 min.", "PBEsol relaxation, 8 runs: from 58 s (72 atoms, 48 k-points, spin-polarised, 2 steps) to 6.8 min (144 atoms, 12 k-points, spin-polarised, 10 steps) on 16 vCPUs, summing to 24 min.", "PBEsol single point with band energies, 3 runs (144 atoms, 24 k-points, spin-polarised): from 11 min (bands at 18 k-points) to 15 min (bands at 11 k-points) on 16 vCPUs, summing to 40 min.", "Together these used 30 vCPU-hours."]}}